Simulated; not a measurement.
{"formula": "Sr2CaZn9", "space_group": "R-3m", "property": "electric field gradients and quadrupole couplings", "method": {"name": "r²SCAN", "program": "dft", "known_error": "In our tests on 74 crystals, 83 quadrupole couplings of various elements lay typically 10% from the measured ones, and within 25% four times in five, though small ones can be far off."}, "notes": ["The gradients are for atoms at rest. Vzz is the tensor's principal value of largest size. A coupling is the size of eQVzz/h, for the isotope's tabulated quadrupole moment Q (Stone, IAEA, INDC(NDS)-0833, 2021). A site's number counts its element's sites in the structure's order."], "caution": "Some of these results are doubtful; see the notes after them.", "values": {"sites": {"Sr": {"Vzz_1e21_V_per_m2": -0.49, "asymmetry": 0.0, "isotope": "87Sr", "quadrupole_coupling_size_MHz": 3.58, "highest_NQR_line_MHz": 0.596}, "Ca": {"Vzz_1e21_V_per_m2": 1.59, "asymmetry": 0.0, "isotope": "43Ca", "quadrupole_coupling_size_MHz": 1.56, "highest_NQR_line_MHz": 0.335}, "Zn1": {"Vzz_1e21_V_per_m2": 1.34, "asymmetry": 0.0, "Vzz_axis": "along c", "isotope": "67Zn", "quadrupole_coupling_size_MHz": 3.94, "highest_NQR_line_MHz": 1.18}, "Zn2": {"Vzz_1e21_V_per_m2": -2.41, "asymmetry": 0.0, "Vzz_axis": "along c", "isotope": "67Zn", "quadrupole_coupling_size_MHz": 7.11, "highest_NQR_line_MHz": 2.13}, "Zn3": {"Vzz_1e21_V_per_m2": -1.04, "asymmetry": 0.2, "Vzz_axis": "at 21° to its shortest bond (to Zn)", "isotope": "67Zn", "quadrupole_coupling_size_MHz": 3.08, "highest_NQR_line_MHz": 0.916}}}, "structure": {"cell": {"a": 5.584, "c": 26.195}, "sites": [["Sr", "6c", 0, 0, 0.1423], ["Ca", "3a", 0, 0, 0], ["Zn", "3b", 0, 0, 0.5], ["Zn", "6c", 0, 0, 0.3344], ["Zn", "18h", 0.1655, 0.8345, 0.2545]], "relaxed_in": "r²SCAN", "starting_structure": "a calculated one from the Alexandria database"}, "ground_state": {"method": "r²SCAN", "program": "dft", "energy_above_hull_meV_per_atom": 69, "magnetic_order": "none"}, "notes_on_the_results": {"notes": ["At Zn1, a coarser mesh of k-points changes the gradient by 8%.", "At Zn3, a coarser mesh of k-points changes the gradient by 13%.", "At Sr and Ca, a coarser mesh of k-points may change the gradient by up to a quarter, or by 0.04 × 10²¹ V/m² where it is small."]}, "run_times": {"this_property": ["r²SCAN single point with electric field gradients (12 atoms, 864 k-points): 18 s on 16 vCPUs (AMD EPYC).", "r²SCAN single point with electric field gradients (12 atoms, 392 k-points): 22 s on 4 vCPUs (AMD EPYC).", "Together these used 6.3 vCPU-minutes."]}}